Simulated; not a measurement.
{"formula": "BaAu4Ga4", "space_group": "P4_2/nmc", "property": "orbital make-up of the electronic states", "method": {"name": "r²SCAN, with Löwdin's projections of the states", "program": "our DFT code", "known_error": "In our tests on 61 crystals, our DFT code and VASP agreed within 0.05 eV on a centre and 1 point on a share nine times in ten, but another choice of orbitals often changes a share by 10 to 60% of itself, and typically moves a centre by 0.1 eV, or by 0.3 for an early metal's d and 0.7 for a metal's p."}, "notes": ["Our DFT code projects the states on free atoms' orbitals, made orthogonal by Löwdin's method, and our own script averages over energy, so counts and shares are approximate.", "A shell's centre is the mean energy of the middle 80% of its filled states, over all its element's atoms, and its marks are the means around their 10% and 90% points. Its count includes its share of the bonds, so a formally empty shell has one too.", "Energies are from the Fermi level, and states are counted down to −12 eV, or −17 for Ba 5p, Ga 4s and Ga 4p. A shell may have gaps between its marks, so its centre is a mean and needn't be a level. Weight in a distant band can pull a mark far out, and the centre too.", "Densities of states are of both spins, and are converged to about 5%, except beside narrow peaks and in dips. Those at the Fermi level are averaged over about 0.1 eV, so beside a steep edge they take in its tail.", "The rest of the states lies in shells that aren't named, such as most elements' outer s, or in no orbital, as between the atoms. Most metals' empty p shells aren't projected on, so their neighbours' counts and shares take in part of that weight.", "The empty d shell of Ba is projected on for the shares, and not for the counts.", "The d shell of Ba is wide enough to take in part of the neighbours' states, so its weight at the Fermi level can be too high.", "These states are calculated without spin–orbit coupling, which would split Au 5d and Ba 5p."], "structure": {"origin_choice": 2, "cell": {"a": 6.497, "c": 8.884}, "sites": [["Ba", "2a", 0.75, 0.25, 0.75], ["Au", "8g", 0.25, 0.0378, 0.5781], ["Ga", "8g", 0.25, 0.0189, 0.8721]], "relaxed_in": "r²SCAN", "starting_structure": "a calculated one from the Alexandria database"}, "values": {"filled_shells": {"Ba 5p": {"electrons_per_atom": 6.0, "centre_eV": -13.81, "lower_mark_eV": -13.9, "upper_mark_eV": -13.2}, "Au 5d": {"electrons_per_atom": 9.6, "centre_eV": -5.07, "lower_mark_eV": -6.4, "upper_mark_eV": -3.7}, "Ga 4s": {"electrons_per_atom": 1.4, "centre_eV": -6.31, "lower_mark_eV": -9.3, "upper_mark_eV": -1.3}, "Ga 4p": {"electrons_per_atom": 2.3, "centre_eV": -3.5, "lower_mark_eV": -7.8, "upper_mark_eV": -0.4}}, "states_at_the_fermi_level_per_eV_per_atom": 0.4, "mean_states_per_eV_per_atom_in_ranges_from_the_fermi_level": {"−1.5 to 0 eV": 0.37, "−0.3 to 0 eV": 0.43, "0 to 0.3 eV": 0.39, "0 to 1.5 eV": 0.29}, "shares_at_the_fermi_level_percent": {"Ga 4p": 52, "Ba 5d": 15, "Au 5d": 11, "Ga 4s": 10, "the rest": 12}, "states_at_the_fermi_level_per_eV_per_atom_of_its_element": {"Ba 5d": 0.55, "Au 5d": 0.099, "Ga 4s": 0.09, "Ga 4p": 0.48}}, "ground_state": {"method": "r²SCAN", "program": "our DFT code", "energy_above_hull_meV_per_atom": 4, "magnetic_order": "none"}, "notes_on_the_results": {"notes": ["Within 1.5 eV of the Fermi level the density of states, per eV and atom and averaged over about 0.1 eV, is highest (0.46) at −0.65 eV. Within 1.5 eV of the Fermi level it is lowest (0.18) at +1.10 eV."]}, "run_times": {"this_property": ["Our DFT code, r²SCAN single point with density of states, 2 runs (18 atoms, 144 k-points, 800-point k-mesh for the density of states): 32 to 34 s each on 16 vCPUs (AMD EPYC).", "Of these, the runs added for the analysis of the shells (methods run: r²SCAN) used 8.5 vCPU-minutes.", "Of these, the runs added for the analysis of the Fermi level (methods run: r²SCAN) used 9.1 vCPU-minutes.", "A calculation may also rest on runs that weren't added for it."]}}